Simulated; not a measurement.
{"formula": "AgIrO3", "space_group": "P-1", "property": "electric field gradients and quadrupole couplings", "method": {"name": "r²SCAN", "program": "dft", "known_error": "These runs use the DFT code's usual PAW data, as the ground state did."}, "notes": ["The gradients are for atoms at rest. Vzz is the tensor's principal value of largest size. A coupling is the size of eQVzz/h, for the isotope's tabulated quadrupole moment Q (Stone, IAEA, INDC(NDS)-0833, 2021). A site's number counts its element's sites in the structure's order.", "Spin–orbit coupling is left out, which can move the gradients at and beside Ir. In our tests it moved some heavy elements' by next to nothing, and Bi's in Bi₂Se₃ by over half.", "The gradients are those of the magnetic state, whose order, uneven filling of the orbitals or slight distortion can give a site a gradient or an asymmetry that the structure's symmetry forbids. Where it makes a site's atoms differ, the largest is given. An NQR line leaves out the hyperfine field of that order, which would split it.", "The gradient at Ir depends on how its open d shell is filled, which spin–orbit coupling, left out here, can change. In our tests on four salts of Fe with nearly degenerate d orbitals, the splittings were mostly 1.6 to 3 times too large.", "The remaining notes are on the crystal's structure and ground state.", "Without a U, r²SCAN can turn an insulating oxide or halide with moments into a metal.", "The magnetic orders were compared without spin–orbit coupling, which is strong on Ir, and can change which is lowest.", "r²SCAN can give a metal moments that are too large, or that the real one lacks, and can choose the wrong order."], "caution": "Some of these results are doubtful; see the notes after them.", "structure": {"cell": {"a": 5.251, "b": 5.307, "c": 6.027, "alpha": 100.2, "beta": 105.23, "gamma": 119.14}, "sites": [["Ag", "2i", 0.2271, 0.1896, 0.3983], ["Ir", "2i", 0.3321, 0.6701, 0.9979], ["O", "2i", 0.1004, 0.458, 0.1876], ["O", "2i", 0.2759, 0.288, 0.8011], ["O", "2i", 0.4846, 0.0902, 0.1971]], "relaxed_in": "r²SCAN", "starting_structure": "a calculated one from the Open Quantum Materials Database"}, "values": {"sites": {"Ag": {"Vzz_1e21_V_per_m2": 4.22, "asymmetry": 0.85}, "Ir": {"Vzz_1e21_V_per_m2": -5.23, "asymmetry": 0.08, "Vzz_axis": "at 79° to its shortest bond (to O)", "isotope": "191Ir", "quadrupole_coupling_size_MHz": 103, "highest_NQR_line_MHz": 51.6}, "O1": {"Vzz_1e21_V_per_m2": -5.46, "asymmetry": 0.59, "isotope": "17O", "quadrupole_coupling_size_MHz": 3.38, "highest_NQR_line_MHz": 0.957}, "O2": {"Vzz_1e21_V_per_m2": -5.51, "asymmetry": 0.37, "isotope": "17O", "quadrupole_coupling_size_MHz": 3.41, "highest_NQR_line_MHz": 0.998}, "O3": {"Vzz_1e21_V_per_m2": -7.06, "asymmetry": 0.41, "isotope": "17O", "quadrupole_coupling_size_MHz": 4.37, "highest_NQR_line_MHz": 1.27}}}, "ground_state": {"method": "r²SCAN", "program": "dft", "energy_above_hull_meV_per_atom": 57, "magnetic_order": "antiferromagnetic"}, "notes_on_the_results": {"notes": ["By Löwdin's projections in the DFT code, Ir's d orbitals hold 6.85 electrons, and dxy + dx²−y² − (dxz + dyz)/2 − dz² is 0.00, with z along the axis of Vzz. These counts move charge from anions to cations, so they compare only between sites with like neighbours, and to about 0.03 electron. A positive imbalance makes Vzz more positive, but uneven p orbitals, which aren't counted, often outweigh it.", "The gradient at Ir is less sure than the known error says.", "At Ag, O1, O2 and O3, a coarser mesh of k-points may change the gradient by up to a quarter, or by 0.04 × 10²¹ V/m² where it is small.", "Where the asymmetry is near 1, Vzz's sign and axis say little.", "The remaining notes are on the crystal's structure and ground state.", "The crystal's relaxation began in space group R-3 with 10 atoms in the primitive cell, and didn't keep that symmetry."]}, "run_times": {"this_property": ["r²SCAN single point with electric field gradients (20 atoms, 720 k-points, spin-polarised): 1.8 min on 16 vCPUs (Intel Xeon).", "r²SCAN single point with electric field gradients on a coarser k-mesh as a check (20 atoms, 384 k-points, spin-polarised): 2.3 min on 16 vCPUs (Intel Xeon).", "r²SCAN single point (20 atoms, 400 k-points, spin-polarised): 2.5 min on 16 vCPUs (AMD EPYC).", "Together these used 1.8 vCPU-hours."]}}